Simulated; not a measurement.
{"formula": "C15H14BrNO4", "space_group": "P1", "property": "band gap under pressure", "method": {"name": "r²SCAN+rVV10, from cells of slightly less and more volume with the shape and atoms relaxed, at 0 K", "program": "dft", "known_error": "In our tests of r²SCAN on nine mostly stiff crystals without moments, the gap's dE/d ln V was on average 1.0 eV from the measured one and its dE/dP 7 meV per GPa, though a soft crystal's error per GPa can be many times that."}, "notes": ["Its molecules, chains or layers are only weakly bound to one another, so the modulus, and any slope per GPa, is rough.", "The remaining notes are on the crystal's structure and ground state.", "In a crystal of molecules, the gap in r²SCAN+rVV10 was typically 35 to 45% narrower than by G₀W₀ in our tests."], "caution": "Some of these results are doubtful; see the notes after them.", "values": {"gap_slope_with_pressure_meV_per_GPa": -97.5, "gap_slope_with_log_volume_eV": 1.22, "least_direct_gap_slope_with_log_volume_eV": null, "hydrostatic_bulk_modulus_GPa": 12.6}, "structure": {"cell": {"a": 6.172, "b": 7.47, "c": 8.001, "alpha": 93.6, "beta": 107.5, "gamma": 108.41}, "sites": [["C", "1a", 0, 0, 0], ["C", "1a", 0.0008, 0.1768, 0.9111], ["C", "1a", 0.1517, 0.1911, 0.3044], ["C", "1a", 0.179, 0.358, 0.0458], ["C", "1a", 0.2537, 0.0032, 0.0079], ["C", "1a", 0.2595, 0.0571, 0.8303], ["C", "1a", 0.3211, 0.3024, 0.2128], ["C", "1a", 0.445, 0.1706, 0.1574], ["C", "1a", 0.4919, 0.6335, 0.6378], ["C", "1a", 0.5608, 0.7748, 0.5392], ["C", "1a", 0.6091, 0.5017, 0.6713], ["C", "1a", 0.7494, 0.7825, 0.4772], ["C", "1a", 0.7999, 0.5128, 0.6089], ["C", "1a", 0.8125, 0.8805, 0.2168], ["C", "1a", 0.8722, 0.6545, 0.5122], ["H", "1a", 0.059, 0.2775, 0.3486], ["H", "1a", 0.2527, 0.1466, 0.4215], ["H", "1a", 0.2839, 0.8682, 0.0216], ["H", "1a", 0.3015, 0.4482, 0.9864], ["H", "1a", 0.3485, 0.6293, 0.691], ["H", "1a", 0.456, 0.4303, 0.3034], ["H", "1a", 0.4729, 0.8797, 0.5142], ["H", "1a", 0.5244, 0.1134, 0.2734], ["H", "1a", 0.5531, 0.3912, 0.7466], ["H", "1a", 0.5933, 0.2511, 0.1137], ["H", "1a", 0.8213, 0.1818, 0.8455], ["H", "1a", 0.8931, 0.4108, 0.6348], ["H", "1a", 0.8553, 0.871, 0.9172], ["H", "1a", 1.0203, 0.6657, 0.4626], ["O", "1a", 0.1044, 0.1528, 0.774], ["O", "1a", 0.3822, 0.0315, 0.7458], ["O", "1a", 0.6697, 0.7305, 0.1211], ["O", "1a", 0.8286, 0.9309, 0.389], ["N", "1a", 0.9734, 0.0224, 0.1731], ["Br", "1a", 0.0057, 0.5208, 0.102]], "relaxed_in": "r²SCAN+rVV10", "starting_structure": "a measured one from the Crystallography Open Database"}, "ground_state": {"method": "r²SCAN+rVV10", "program": "dft", "energy_above_hull_meV_per_atom": 239, "band_gap_eV": 4.54, "magnetic_order": "none"}, "notes_on_the_results": {"notes": ["With 2% less and more volume (steps of 0.02 in ln V), and the shape and atoms relaxed, the pressure changes by +0.28 and −0.22 GPa, which is a bulk modulus of 12.6 GPa. Each 1% of volume changes a by 0.42%, b by 0.33% and c by 0.26%, and the angles too.", "The r²SCAN+rVV10 gap changes by −25 meV when squeezed and by +24 meV when stretched, so dE/d ln V is 1.22 eV and dE/dP is −97.5 meV per GPa.", "The least direct gap changes by −19 meV when squeezed and by +7 meV when stretched. Those make no single slope. The squeezed side alone gives a dE/d ln V of 0.95 eV and the stretched side 0.37, and neither counts as a result."]}, "run_times": {"this_property": ["r²SCAN+rVV10 relaxation in a fixed cell, 11 runs (35 atoms, 120 k-points): from 36 s (1 step) to 2.3 min (9 steps) on 16 vCPUs, summing to 15 min.", "r²SCAN+rVV10 single point with band energies, 3 runs (35 atoms, 36 k-points, bands at 78 k-points): 11 to 21 s each on 16 vCPUs, summing to 50 s.", "Together these used 4.2 vCPU-hours."]}}